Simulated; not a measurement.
{"formula": "Ni3Pt0.25Al0.75", "space_group": "Pm-3m", "property": "random alloy", "of": {"alloy": "Ni3Pt1-xAlx", "x": 0.75}, "method": {"name": "r²SCAN on a special quasirandom cell of 64 atoms, at 0 K and without the entropy of mixing", "program": "The DFT code, and icet 4.0 for the arrangement", "known_error": "We have no test on such alloys, and in our tests on eight alloys of two metals, the mixing energy missed the measured or fitted one by 17 meV per atom on average, and by 48 in Cu–Au."}, "notes": ["In our tests on metals, r²SCAN made strong magnets' moments 14% too large on average, and gave moments to many that have no magnetic order, which can also shift a mixing energy.", "Spin–orbit coupling is left out, though it is strong on Pt, and can change or remove the moments, and with them the order and any gap.", "The cell holds only 4 Pt atoms, so it is a rough stand-in for a random alloy.", "The distances are means over each shared site's 12 nearest atoms.", "The formation energy is relative to ferromagnetic fcc Ni, fcc Al and fcc Pt."], "values": {"mixing_energy_meV_per_atom": 23.7, "interaction_parameter_eV_per_shared_site": 0.505, "formation_energy_eV_per_atom": -0.317, "net_spin_moment_μB_per_atom": 0.33, "mean_sizes_of_spin_moments_in_atomic_spheres_μB": {"Ni": 0.48, "Pt": 0.33}, "density_g_per_cm3": 9.08, "volume_Å3_per_atom": 11.21, "volume_above_vegards_law_percent": 0.2, "mean_nearest_neighbour_distances_Å": {"Ni–Pt": 2.54, "Ni–Al": 2.5}}, "structure": {"cell": {"a": 3.553}, "sites": [["Ni", "3c", 0, 0.5, 0.5], [{"Pt": 0.25, "Al": 0.75}, "1a", 0, 0, 0]], "relaxed_in": "r²SCAN", "starting_structure": "one between the relaxed Ni3Pt and Ni3Al, both begun in the structure of Ni3Pt, which is a calculated one from the Materials Project"}, "ground_state": {"method": "r²SCAN", "program": "dft", "energy_above_hull_meV_per_atom": 43}, "notes_on_the_results": {"notes": ["Among measured and predicted phases the hull is of Ni3Al (Pm-3m), Ni2PtAl (P4/mmm) and Ni, and lies 19 meV per atom below the end members in this structure, from which the mixing energy is taken.", "The mixing energy takes the end members on the cell's own k-points, and would be 23.9 meV per atom with them on their usual meshes. In our tests on small cells of metals, the k-points left errors of up to 4 meV per atom in the mixing energy.", "The cell's spins were started in the ferromagnetic order that was found for Ni3Al, but any on Pt as they lie in Ni3Pt. No other start was tried, so a lower state may exist, and a real alloy's spins may be disordered. The mixing energy is taken from each end member's own lowest state, which for Ni3Pt is ferromagnetic.", "Ni3Al has no spin on some or all of the sites of Pt, whose spins were started all parallel, which needn't be their own order.", "The structure is the supercell's average, in Ni3Pt's symmetry, and the atoms lie up to 0.05 Å from its sites. A learned potential took the relaxation's first steps, and DFT finished it."]}, "run_times": {"this_property": ["r²SCAN single point, 10 runs: from 4 s (4 atoms, 11×11×11 k-mesh, light settings) to 36 s (8 atoms, 512 k-points, spin-polarised, light settings) on 4 vCPUs, summing to 2.9 min.", "r²SCAN single point (16 atoms, 256 k-points, spin-polarised, light settings): 5 s on 16 vCPUs (AMD EPYC).", "r²SCAN relaxation (4 atoms, 864 k-points, spin-polarised, 4 steps): 11 s on 4 vCPUs (Intel Xeon).", "r²SCAN relaxation, 2 runs (spin-polarised): 5 s (8 atoms, 432 k-points, 5 steps) and 7 s (4 atoms, 4,394 k-points, 4 steps) on 16 vCPUs (AMD EPYC).", "r²SCAN single point, 3 runs (4 atoms, 11×11×11 k-mesh, spin-polarised, light settings): 11 to 66 s each on 4 vCPUs, summing to 1.9 min.", "r²SCAN single point with band energies (4 atoms, 4,394 k-points, bands at 176 k-points, spin-polarised): 27 s on 4 vCPUs (Intel Xeon).", "r²SCAN single point with density of states (4 atoms, 2,916 k-points, spin-polarised): 17 s on 4 vCPUs (Intel Xeon).", "r²SCAN+SOC single point with density of states (4 atoms, 2,916 k-points): 52 s on 16 vCPUs (AMD EPYC).", "The learned potential PET-OMat, first guess at the structure, which DFT may not use (4 atoms): 9 s on 4 vCPUs (AMD EPYC).", "r²SCAN single point, 11 runs: from 4 s (4 atoms, 256 k-points, spin-polarised) to 22 s (8 atoms, 512 k-points, spin-polarised, light settings) on 4 vCPUs, summing to 1.9 min.", "r²SCAN single point, 2 runs (spin-polarised): 8 s (16 atoms, 256 k-points, light settings) and 9.2 min (64 atoms, 5×5×5 k-mesh) on 16 vCPUs (AMD EPYC).", "r²SCAN relaxation, 2 runs (4 atoms): 11 s (864 k-points, spin-polarised, 5 steps) and 12 s (4,394 k-points, 6 steps) on 4 vCPUs.", "r²SCAN relaxation, 3 runs (spin-polarised, 4 steps): from 7 s (4 atoms, 4,394 k-points) to 9.1 min (64 atoms, 60 k-points) on 16 vCPUs (AMD EPYC), summing to 18 min.", "r²SCAN single point with band energies (4 atoms, 4,394 k-points, bands at 176 k-points, spin-polarised): 19 s on 4 vCPUs (AMD EPYC).", "The learned potential PET-OMat, relaxations of the shaken end members, with the choice of their supercell (64 atoms): 14 s on 4 vCPUs (AMD EPYC).", "icet and the learned potential PET-OMat, search for a special quasirandom structure, and its relaxation to start DFT from (64 atoms): 13 s on 4 vCPUs (AMD EPYC).", "Together these used 8.3 vCPU-hours.", "Of these, the runs added for a random alloy's supercell (methods run: r²SCAN, a learned potential) used 8.0 vCPU-hours.", "A calculation may also rest on runs that weren't added for it.", "Its runs, timed or not, include those on its pure end members."]}}